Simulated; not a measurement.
{"formula": "CaNi2Si2", "space_group": "I4/mmm", "property": "a calculation that gave no result", "of": {"calculation": "a core-hole calculation", "settings": {"element": "Si", "functional": "hse06"}}, "method": {"name": "a core-hole calculation in HSE06, for the crystal as relaxed in r²SCAN", "program": "dft"}, "structure": {"cell": {"a": 3.96, "c": 9.65}, "sites": [["Ca", "2a", 0, 0, 0], ["Ni", "4d", 0, 0.5, 0.25], ["Si", "4e", 0, 0, 0.369]], "relaxed_in": "r²SCAN", "starting_structure": "a calculated one from the Materials Project"}, "ground_state": {"method": "r²SCAN", "program": "dft", "energy_above_hull_meV_per_atom": 0, "magnetic_order": "none"}, "notes_on_the_results": {"notes": ["The DFT code gave no binding energy, since with the hole the supercell's moments or occupations changed by more than it allows for a hole."]}, "run_times": {"this_calculation": ["HSE06 single point (5 atoms, 288 k-points): 24 s on 16 vCPUs (AMD EPYC).", "HSE06 ΔSCF core-level binding energy from a ground state and a spin-polarised core-hole run, with its final state rejected (40 atoms, 36 k-points): 44 min on 32 vCPUs (AMD EPYC).", "Together these used 23 vCPU-hours."]}}